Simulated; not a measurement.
{"formula": "Bi2Se2S", "space_group": "R3m", "property": "quasiparticle band gap", "method": {"name": "G₀W₀ from r²SCAN, without phonons or spin–orbit coupling, but for the values that name the coupling", "program": "dft", "known_error": "In our tests on nine simple compounds of Tl, Pb or Bi, G₀W₀ from r²SCAN was 0.3 eV too wide on average with spin–orbit coupling."}, "notes": ["For the gap with spin–orbit coupling, each band edge is moved as the coupling moves it in r²SCAN.", "The DFT code gives the quasiparticle levels, and our own scripts extrapolate them in plane waves and k-points and interpolate them onto a denser mesh of k-points.", "Coordinates of k are in the reciprocal axes of the conventional cell.", "The remaining notes are on the crystal's structure and ground state.", "The ground state's two gaps alone don't show whether spin–orbit coupling has inverted the bands."], "structure": {"cell": {"a": 4.104, "c": 28.899}, "sites": [["Bi", "3a", 0, 0, 0], ["Bi", "3a", 0, 0, 0.1981], ["Se", "3a", 0, 0, 0.3876], ["Se", "3a", 0, 0, 0.5985], ["S", "3a", 0, 0, 0.8168]], "relaxed_in": "r²SCAN+rVV10", "starting_structure": "a calculated one from the Open Quantum Materials Database"}, "values": {"band_gap_eV": 1.12, "gap_type": "direct", "valence_top_at": "Γ", "conduction_bottom_at": "Γ", "least_direct_gap_eV": 1.12, "numerical_error_eV": 0.06, "quasiparticle_weight_at_valence_top": 0.75, "quasiparticle_weight_at_conduction_bottom": 0.79, "gap_between_the_same_states_in_r²SCAN_eV": 0.9, "gap_between_the_same_states_with_bare_exchange_eV": 5.1, "band_gap_with_spin_orbit_eV": 0.47, "valence_top_with_spin_orbit_at": "near k = (0, 0.01, 0.01)", "conduction_bottom_with_spin_orbit_at": "near k = (0, 0.01, 0.01)", "least_direct_gap_with_spin_orbit_eV": 0.47}, "ground_state": {"method": "r²SCAN+rVV10", "program": "dft", "energy_above_hull_meV_per_atom": 23, "band_gap_eV": 0.87, "band_gap_with_spin_orbit_eV": 0.22, "magnetic_order": "none"}, "notes_on_the_results": {"notes": ["G₀W₀ starts from r²SCAN without rVV10, whose gap on this structure is 0.90 eV.", "On 128 k-points, with the screening and the empty bands cut off at 100 eV, G₀W₀'s gap is an unconverged 1.01 eV. Extrapolating the mesh, from 50 and 128 points, changes that by −0.02 eV. Extrapolating the basis, by runs with harder PAW files and cutoffs of up to 260 eV on a coarser mesh, and by a remainder that is fitted to higher cutoffs in small cells, changes it by +0.12 eV. The numerical error is about ±0.06 eV, mostly from the basis.", "With the coupling, r²SCAN's least direct gap is 0.22 eV. Its bands are taken not to be inverted, since the states on the gap's two sides don't exchange their weights on the elements.", "The remaining notes are on the crystal's structure and ground state.", "The crystal lies 23 meV per atom above another structure of this formula, one built by analogy with a form of Bi₂Te₂S, in space group R-3m."]}, "run_times": {"this_property": ["G₀W₀@r²SCAN quasiparticle energies with their ground state, 5 runs (5 atoms): from 8 s (4 k-points, 385 bands, 105 eV screening cutoff) to 32 s (50 k-points, 353 bands, 100 eV screening cutoff) on 4 vCPUs (Intel Xeon), summing to 88 s.", "G₀W₀@r²SCAN quasiparticle energies with their ground state (5 atoms, 128 k-points, 353 bands, 100 eV screening cutoff): 33 s on 16 vCPUs (Intel Xeon).", "r²SCAN+rVV10 single point with band energies, 2 runs (5 atoms, 200 k-points): 12 s (bands at 2 k-points) and 14 s (bands at 24 k-points) on 4 vCPUs (Intel Xeon).", "r²SCAN single point, 2 runs (5 atoms): 7 s (100 k-points) and 9 s (338 k-points) on 4 vCPUs (AMD EPYC).", "r²SCAN single point with band energies, 2 runs (5 atoms, 200 k-points): 10 s (bands at 7 k-points) and 19 s (bands at 104 k-points) on 4 vCPUs (AMD EPYC).", "r²SCAN+SOC single point with band energies (5 atoms, 121 k-points, with a search for the band edges over many further k-points): 10 s on 16 vCPUs (Intel Xeon).", "r²SCAN+SOC single point with band energies (5 atoms, 121 k-points, bands at 8 k-points): 19 s on 4 vCPUs (Intel Xeon).", "r²SCAN single point with band energies, 2 runs (5 atoms): 8 s (121 k-points, bands at 8 k-points) and 12 s (200 k-points, bands at 2 k-points) on 4 vCPUs (Intel Xeon).", "Together these used 25 vCPU-minutes."]}}